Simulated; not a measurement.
{"subject": "Diffusion of one Ge adatom on W(211)", "series": ["Adatoms on W(211), in which the adatom changes", "Ge adatoms on metals' bcc (211) faces, in which the substrate's metal changes"], "substrate": "The cell has W₈₄ and one adatom, in 10.93 × 13.38 Å at 90°, and is 23.1 Å high. It was cut from the bcc crystal (a = 3.154 Å in PBEsol), with close-packed rows along x, and its lowest 36 atoms are held. The clean slab was relaxed in each semilocal method, also from one random shake, which found nothing lower by over 0.02 eV. No other reconstruction was tried, whatever the real face does.", "method": {"PBEsol": "Plane-wave PAW in the DFT code, with a cutoff of 420 eV (the middle of a smooth one), 3 × 3 k-points centred on Γ, Gaussian smearing of 0.15 eV extrapolated to zero, and a dipole correction. Sites and saddles were run without spin, unless a test of each found a lower magnetic state. Each site and saddle is converged to 0.03 eV/Å on DFT's own forces, and each saddle's DFT curvature along its path is negative or nearly zero, unless a doubt says otherwise. Forces had an SCF tolerance of 1e-6 eV an atom, which is looser than the default. Each energy had the default, and the program's search for lower electronic states. In a magnetic slab that search keeps the order of the slab's moments.", "r²SCAN+rVV10": "Converged in the same way at its own lattice constant (+0.2%), with a cutoff of 450 eV. Its points began at PBEsol's, and it had no search of its own for other sites or paths.", "RPBE": "Converged in the same way at its own lattice constant (+1.4%), with a cutoff of 420 eV. Its points began at PBEsol's, and it had no search of its own for other sites or paths.", "search": "The learned potential PET-MAD-S v1.6.0, corrected to this case's 16 PBEsol points, proposed the structures. From 9 unlike places it found 1 site and traced 2 paths between sites, and 1 exchange with one surface atom, of which DFT followed the lowest if it came within about 0.6 eV of the hops. Every energy here is DFT's, but which sites a saddle joins, and the stability of each point in other directions, rest on that corrected potential. An exchange that DFT didn't follow can still end far below the adatom's lowest site.", "left_out": "The energies have no zero-point or thermal part, and no spin–orbit coupling. The cell is neutral, and the surface has no defects but those named."}, "known_errors": ["Against 87 measured barriers on flat faces, mostly of metals, r²SCAN+rVV10's median error is 26% (0.08 eV), more often too high than too low, which misses our mark of 20%. Between cases that share an adatom or a substrate and differ by over 0.1 eV, it has the right order in 169 of 186 pairs, with a mean error of 47% of the mean difference. The measurements have errors too, and those of different laboratories sometimes differ severalfold. On the 67 that all three have, the median errors are 25% in r²SCAN+rVV10, 26% in PBEsol and 19% in RPBE.", "Against 26 measured adsorption energies of metal atoms, nearly all on metals, r²SCAN+rVV10's median error is 26% (0.53 eV; always guessing the measured median gives 15%), and it binds too strongly in 21. That misses our mark of 10%.", "A harder search from other starts, begun on another potential, was made for 24 random cases of this sort. It changed none of 31 barriers by over 0.03 eV, and 2 more had a value in only one of the searches. Rearranged structures are only met by chance, and it met one over 0.1 eV below the usual search's lowest in 1 of those cases. In one its lowest site was 1.6 eV (20%) higher.", "In 15 random cases on flat metals, two more layers with a finer k-mesh and more vacuum changed barriers by a mean of 0.01 eV (2% of their mean size) and at most 0.03 eV, and adsorption energies by a mean of 0.04 eV (1% or less of their mean size) and at most 0.14 eV. In 1 case the larger cell gave no barrier. In one more the two cells' lowest sites were unlike structures, 2.8 eV apart.", "In 11 random cases on flat metals, a wider cell changed barriers by a mean of 0.01 eV (3% of their mean size) and at most 0.07 eV, and adsorption energies by a mean of 0.04 eV (1% of their mean size) and at most 0.11 eV. In one more the two cells' lowest sites were unlike structures, 1.1 eV apart."], "meanings": "An adsorption energy is from the clean slab and the free atom, and is negative where the atom binds. A barrier for hopping is the highest saddle on the lowest route that was found from the adatom's lowest site to a copy of it, less that site's energy. A structure counts as rearranged, and not as a site, if an atom of the slab has left its place, or if the adatom lies over 2 Å below where it would touch the slab from above (by covalent radii).", "doubts": ["Some of these results are doubtful; see the notes after them."], "energies_eV": {"barrier for hopping, in the easiest direction": {"PBEsol": 0.467, "r²SCAN+rVV10": 0.514, "RPBE": 0.426}, "barrier for hopping, in any other direction": {"PBEsol": 1.594, "r²SCAN+rVV10": 1.603, "RPBE": 1.343}, "adsorption energy": {"PBEsol": -5.96, "r²SCAN+rVV10": -5.899, "RPBE": -4.986}}, "agreement_between_methods": ["The barrier for hopping spans 0.088 eV among these 3 methods, or 19% of their mean size.", "The adsorption energy spans 0.974 eV among these 3 methods, or 17% of their mean size.", "They agree on the sign of each energy that more than one of them gives."], "rates_per_second": {"about": "At 25, 100, 250 and 400 °C, for crossing one copy of that saddle from the site that its barrier counts from, by transition-state theory with no tunnelling or recrossing. Every method takes PBEsol's prefactors, which treat the adatom alone, on a held slab, as a quantum harmonic oscillator. The prefactors haven't been checked against measurements, and an error of 0.1 eV in a barrier changes a rate 49-fold at 25 °C and 5.6-fold at 400 °C.", "hopping, in the easiest direction": {"prefactor": "2.8e12, 2.7e12, 2.7e12, 2.7e12 (from vibrations of 2.6, 4.6 and 5.3 THz at the site, and 4.2 and 5.5 THz across the saddle)", "PBEsol": "3.5e4, 1.4e6, 8.7e7, 8.7e8", "r²SCAN+rVV10": "5.7e3, 3.1e5, 3.1e7, 3.9e8", "RPBE": "1.7e5, 4.8e6, 2.2e8, 1.8e9", "fastest_over_slowest": "31, 15, 7, 4.6"}, "hopping, in any other direction": {"prefactor": "2.8e12, 2.8e12, 2.8e12, 2.8e12 (from vibrations of 2.6, 4.6 and 5.3 THz at the site, and 3.8 and 5.9 THz across the saddle)", "PBEsol": "3.2e-15, 8.3e-10, 1.2e-3, 3.3e0", "r²SCAN+rVV10": "2.3e-15, 6.3e-10, 1.0e-3, 2.8e0", "RPBE": "5.6e-11, 2.0e-6, 3.2e-1, 2.5e2", "fastest_over_slowest": "2.5e4, 3.2e3, 3.2e2, 88"}}, "routes_in_PBEsol": {"barrier for hopping, in the easiest direction": "The route runs along the close-packed rows. On the corrected potential the route has 1 move, of 2.7 Å, and advances by (2.7, 0.0) Å.", "barrier for hopping, in any other direction": "The route runs across the close-packed rows. On the corrected potential the route has 1 move, of 4.5 Å, and advances by (0.0, 4.5) Å."}, "sites_and_saddles_in_PBEsol": {"lowest site": {"nearest_neighbours_A": "1 W at 2.62, 2 W at 2.65, 1 W at 2.88", "height_over_the_clean_slab's_outermost_atom_A": 1.2, "most_displaced_atom_of_the_slab": "W, by 0.13 Å", "adatom's_Bader_charge_e": -0.37, "adatom's_Hirshfeld_moment_muB": 0.0, "change_in_the_work_function_eV": 0.11, "atoms_around_the_adatom_A": "Ge 0.00 0.00 0.00; W 1.02 0.00 -2.41; W -0.80 -2.23 -1.17; W -0.80 2.23 -1.17; W -1.77 0.00 -2.27; W 1.94 -2.17 -1.18; W 1.94 2.17 -1.18"}, "saddle of the hop in the easiest direction": {"energy_over_the_lowest_site_eV": 0.467, "nearest_neighbours_A": "1 W at 2.60, 2 W at 2.66", "height_over_the_clean_slab's_outermost_atom_A": 1.36, "most_displaced_atom_of_the_slab": "W, by 0.13 Å", "adatom's_Bader_charge_e": -0.28, "adatom's_Hirshfeld_moment_muB": 0.0, "change_in_the_work_function_eV": 0.13, "adatom's_rough_share_of_the_motion_along_the_path": 0.97, "atoms_around_the_adatom_A": "Ge 0.00 0.00 0.00; W -0.24 0.00 -2.59; W 0.71 -2.19 -1.33; W 0.71 2.19 -1.33; W -1.99 -2.20 -1.35; W -1.99 2.20 -1.35; W 2.50 0.00 -2.49; W -2.98 0.00 -2.46"}, "saddle of the hop in another direction": {"energy_over_the_lowest_site_eV": 1.594, "nearest_neighbours_A": "1 W at 2.51, 1 W at 2.53", "height_over_the_clean_slab's_outermost_atom_A": 2.12, "most_displaced_atom_of_the_slab": "W, by 0.05 Å", "adatom's_Bader_charge_e": -0.2, "adatom's_Hirshfeld_moment_muB": 0.0, "change_in_the_work_function_eV": 0.17, "adatom's_rough_share_of_the_motion_along_the_path": 0.99, "atoms_around_the_adatom_A": "Ge 0.00 0.00 0.00; W 1.38 0.00 -2.09; W -1.44 0.00 -2.09; W 0.34 -2.22 -3.21; W 0.34 2.22 -3.21; W -0.58 0.00 -4.53; W 4.07 0.00 -2.11; W -2.40 -2.23 -3.21; W -2.40 2.24 -3.21"}}, "clean_surface": {"work_function_eV": {"PBEsol": 4.35, "r²SCAN+rVV10": 4.4, "RPBE": 4.12}, "top_layer's_d_band_centre_from_the_Fermi_level_eV": {"PBEsol": {"W": -0.02}}, "largest_Hirshfeld_moment_of_an_atom_muB": {"PBEsol": 0.0, "r²SCAN+rVV10": 0.44, "RPBE": 0.0}}, "free_atom": {"moment_muB": {"PBEsol": 2.0, "r²SCAN+rVV10": 2.0, "RPBE": 2.0}}, "notes_on_the_results": {"doubts": ["For the lowest site, saddle of the hop in the easiest direction, saddle of the hop in another direction and clean slab, the program warned in r²SCAN+rVV10 that it couldn't confirm the electronic state as the lowest.", "The clean slab is magnetic in r²SCAN+rVV10 (up to 0.44 μB on an atom), but not in PBEsol and RPBE. That magnetism may be an error of the functional, which its values then carry."]}, "run_times": ["r²SCAN+rVV10 relaxation of a bulk metal in the DFT code (1 atoms): 9 s on 8 vCPUs (AMD EPYC).", "r²SCAN+rVV10 relaxation of a clean slab (84 atoms): 4,214 s on 16 vCPUs (AMD EPYC).", "PBEsol relaxation of a bulk metal in the DFT code (1 atoms): 8 s on 8 vCPUs (AMD EPYC).", "PBEsol relaxation of a clean slab, 2 runs (84 atoms): 179 to 301 s each on 16 vCPUs (AMD EPYC).", "search for sites and paths on the learned potential PET-MAD-S v1.6.0 (85 atoms): 130 s on 8 vCPUs (AMD EPYC).", "PBEsol single points that steer the search in the DFT code, 2 runs (85 atoms): 17 s each on one H100.", "search for sites and paths on the learned potential PET-MAD-S v1.6.0, corrected to the DFT points so far, 2 runs (85 atoms): 207 to 225 s each on 8 vCPUs (AMD EPYC, Intel Xeon).", "PBEsol points that settle a minimum, and its search for lower states, in the DFT code (85 atoms): 36 s on one H100.", "PBEsol points that settle a saddle, and its search for lower states, in the DFT code, 2 runs (85 atoms): 42 to 43 s each on one H100.", "PBEsol single point of a clean slab, with the search for lower states, in the DFT code (84 atoms): 324 s on 16 vCPUs (AMD EPYC).", "PBEsol states of a free atom in the DFT code (1 atoms): 44 s on 8 vCPUs (Intel Xeon).", "PBEsol single points for the adatom's vibrations in the DFT code, 3 runs (85 atoms): 23 to 32 s each on one H100.", "r²SCAN+rVV10 single point of a clean slab, with the search for lower states, in the DFT code (84 atoms): 3,521 s on 16 vCPUs (AMD EPYC).", "r²SCAN+rVV10 states of a free atom in the DFT code (1 atoms): 199 s on 8 vCPUs (Intel Xeon).", "r²SCAN+rVV10 points that settle a minimum, and its search for lower states, in the DFT code (85 atoms): 146 s on one H100.", "r²SCAN+rVV10 points that settle a saddle, and its search for lower states, in the DFT code, 2 runs (85 atoms): 154 to 173 s each on one H100.", "RPBE relaxation of a bulk metal in the DFT code (1 atoms): 7 s on 8 vCPUs (AMD EPYC).", "RPBE relaxation of a clean slab, 2 runs (84 atoms): 270 to 388 s each on 16 vCPUs (AMD EPYC).", "RPBE single point of a clean slab, with the search for lower states, in the DFT code (84 atoms): 469 s on 16 vCPUs (AMD EPYC).", "RPBE states of a free atom in the DFT code (1 atoms): 73 s on 8 vCPUs (AMD EPYC 9755).", "RPBE points that settle a minimum, and its search for lower states, in the DFT code (85 atoms): 34 s on one H100.", "RPBE points that settle a saddle, and its search for lower states, in the DFT code, 2 runs (85 atoms): 40 to 42 s each on one H100."]}